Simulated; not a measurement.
{"formula": "AgInF6", "space_group": "R-3", "property": "effective masses", "method": {"name": "r²SCAN without spin–orbit coupling or phonons, as the bare bands' conductivity masses, averaged over each edge's carriers at 300 K", "program": "The DFT code and BoltzTraP2 26.3.1"}, "notes": ["A carrier's mass is the harmonic mean over directions.", "The distance to the next band is the least at one k-point, among the states within 0.1 eV of the edge.", "Spin–orbit coupling on its heavy atoms can change the masses markedly.", "Spin–orbit coupling splits a degenerate valence top, and can make the holes' density-of-states mass lighter.", "The moments are held in their order, which a real crystal may have lost at 300 K. Another order, even of nearly the same energy, can halve or double a heavy mass.", "Values are capped at 50 mₑ. A heavier mass is only rough, and the interpolation's noise can make it far too light.", "The remaining notes are on the crystal's structure and ground state.", "r²SCAN can choose the wrong magnetic order, or give one to a crystal that really has none."], "caution": "Some of these results are doubtful; see the notes after them.", "structure": {"cell": {"a": 5.139, "c": 14.564}, "sites": [["Ag", "3a", 0, 0, 0], ["In", "3b", 0, 0, 0.5], ["F", "18f", 0.0025, 0.3459, 0.7504]], "relaxed_in": "r²SCAN", "starting_structure": "a calculated one from the Alexandria database"}, "values": {"electron_mass_mₑ": 16, "electron_masses_by_direction_mₑ": {"in the ab plane": 11, "along c": "over 50"}, "electron_density_of_states_mass_mₑ": 19, "effective_density_of_conduction_states_at_300_K_per_cm3": 2e+21, "distance_to_the_next_conduction_band_of_its_spin_eV": 0.06, "hole_mass_mₑ": 21, "hole_masses_by_direction_mₑ": {"in the ab plane": 16, "along c": "over 50"}, "hole_density_of_states_mass_mₑ": 22, "effective_density_of_valence_states_at_300_K_per_cm3": 2.7e+21, "distance_to_the_next_valence_band_of_its_spin_eV": 0.0}, "ground_state": {"method": "r²SCAN", "program": "dft", "energy_above_hull_meV_per_atom": 41, "magnetic_order": "antiferromagnetic"}, "notes_on_the_results": {"notes": ["Electrons: 11.1 mₑ in the ab plane and 92 along c, with a harmonic mean of 15.7. Their density-of-states mass, with all bands and valleys, is 18.7 mₑ. At the edge's own wavevector, the next band of its spin lies 0.16 eV higher. Among the states within 0.1 eV of the edge, that vertical distance falls to about 0.06 eV.", "Holes: 15.9 mₑ in the ab plane and 52 along c, with a harmonic mean of 20.7. Their density-of-states mass, with all bands and valleys, is 22.4 mₑ. Two bands of one spin meet at the edge, to within 5 meV.", "The gap of these bands, 1.36 eV, is well under HSE06's, 2.85, so their edges may be other states than the real ones, or have other shapes.", "The magnetic cell is twice as large as the crystal's primitive cell. That folds the bands, so the next band can be the same one, brought from another wavevector.", "A check of the slopes at some points suggests that the interpolation makes the electrons about 11% too heavy.", "The remaining notes are on the crystal's structure and ground state.", "Without a U, the gap in r²SCAN of a compound with moments on an open d shell can be several times too narrow."], "on_the_method": {"known_error": "We have no test on magnets or on bands as narrow as its electrons' and holes', whose masses depend strongly on the functional, and whose real carriers often hop as small polarons."}}, "run_times": {"this_property": ["r²SCAN single point with band energies, 4 runs (16 atoms, 256 k-points, spin-polarised): from 11 s (bands at 46 k-points) to 32 s (bands at 320 k-points) on 16 vCPUs, summing to 97 s.", "BoltzTraP2, band interpolation and Boltzmann transport (16 atoms, 8 bands, 122 irreducible k-points): 5 s on 4 vCPUs (AMD EPYC).", "Together these used 26 vCPU-minutes."]}}